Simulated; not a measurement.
{"formula": "Na2Rh2GeSe6", "space_group": "C2/m", "property": "relaxed structure and formation energy", "method": {"name": "r²SCAN", "program": "dft", "known_error": "On compounds other than oxides and halides in our tests, it missed measured formation enthalpies by 0.06 eV per atom and volumes by 1.6% on average. Its competing phases and elements may have used any of our builds. Put on one zero, their energies agreed within 0.13 meV per atom in nine of ten, but about one magnetic run in fifty ended in another state."}, "notes": ["A learned potential took the relaxation's first steps, and DFT finished it. No distortion of lower symmetry was looked for, except any that an order of spins or orbitals brings, so the crystal may be unstable against one.", "The hull is built from a list of measured and predicted phases of these elements, in the same method. Most of those were relaxed by a learned potential and then loosely by DFT, which in a few left the potential's cell as it was.", "In our tests the cohesive energies of 22 transition metals missed by 0.4 eV per atom on average, and a compound carries its elements' errors in proportion.", "A label such as Se1 counts that element's sites, in the structure's order.", "The formation energy is relative to bcc Na, fcc Rh, diamond Ge and trigonal Se.", "Our list of phases has no other structure of this formula, so none was compared.", "The gap in r²SCAN is typically 20 to 30% too narrow, by our tests."], "values": {"formation_energy_eV_per_atom": -0.741, "energy_above_hull_meV_per_atom": 7, "cohesive_energy_eV_per_atom": 3.66, "band_gap_eV": 1.42, "gap_is_direct": false, "least_direct_gap_eV": 1.5, "density_g_per_cm3": 5.37, "volume_Å3_per_atom": 22.44, "magnetic_order": "none", "dimensions_of_bonding": 3, "is_polar": false, "nearest_neighbours_Å": {"Rh–Se": 2.49, "Ge–Se": 2.55, "Na–Se": 2.99}, "neighbours": {"Na": "6 Se (2 at 2.99 and 4 at 3.02 Å) [NaSe₆ octahedron, angles 75 to 105°]", "Rh": "6 Se (2 at 2.49, 2 at 2.50 and 2 at 2.52 Å) [RhSe₆ octahedron, angles 84 to 94°]", "Ge": "6 Se (2 at 2.55 and 4 at 2.58 Å) [GeSe₆ octahedron, angles 84 to 96°]", "Se1": "2 Rh at 2.52 Å, 1 Ge at 2.55 Å and 2 Na at 3.02 Å", "Se2": "2 Rh at 2.49 and 2.50 Å, 1 Ge at 2.58 Å and 2 Na at 2.99 and 3.02 Å"}, "shortest_distances_of_other_pairs_Å": {"Na–Na": 3.68, "Rh–Rh": 3.7, "Rh–Ge": 3.71}, "lowest_mixture_of_other_formulas": [{"formula": "NaRh4Se8", "space_group": "Cm", "share_of_atoms": 0.417, "formation_energy_eV_per_atom": -0.628, "structure_is_by_analogy": true}, {"formula": "Na4Ge2Se5", "space_group": "P-1", "share_of_atoms": 0.412, "formation_energy_eV_per_atom": -0.962, "structure_is_from": "the Materials Project"}, {"formula": "RhSe2", "space_group": "Pnma", "share_of_atoms": 0.128, "formation_energy_eV_per_atom": -0.517, "structure_is_from": "the Materials Project"}, {"formula": "Rh2Ge3Se3", "space_group": "R-3", "share_of_atoms": 0.043, "formation_energy_eV_per_atom": -0.552, "structure_is_from": "the Materials Project"}], "energy_above_that_mixture_meV_per_atom": 7}, "structure": {"cell": {"a": 6.408, "b": 11.186, "c": 7.21, "beta": 107.19}, "sites": [["Na", "4g", 0, 0.1645, 0], ["Rh", "4h", 0, 0.3325, 0.5], ["Ge", "2c", 0, 0, 0.5], ["Se", "4i", 0.2754, 0, 0.307], ["Se", "8j", 0.2349, 0.1717, 0.6933]], "relaxed_in": "r²SCAN", "before_relaxation": {"source": "a calculated one from the Alexandria database", "space_group": "C2/m", "cell": {"a": 6.472, "b": 11.308, "c": 7.285, "beta": 107.35}, "sites": [["Na", "4g", 0, 0.164, 0], ["Rh", "4h", 0, 0.3326, 0.5], ["Ge", "2c", 0, 0, 0.5], ["Se", "4i", 0.2764, 0, 0.3087], ["Se", "8j", 0.2356, 0.1726, 0.6919]]}}, "notes_on_the_results": {"notes": ["Through its 6 Se, Na shares edges with 3 Na, 4 Rh and 2 Ge, and corners with 4 Rh and 2 Ge. Through its 6 Se, Rh shares edges with 4 Na, 3 Rh and 3 Ge, and corners with 4 Na. Through its 6 Se, Ge shares edges with 4 Na and 6 Rh, and corners with 4 Na.", "No moments survive from a start with parallel spins.", "The band gap is indirect, from a point near k = (0.39, 1, −0.34) to a point near k = (0.19, 0.52, 0.11). The least direct gap lies at a point near k = (0.57, 0, −0.57). Here k is in the reciprocal axes of the conventional cell."]}, "run_times": {"relaxation_and_ground_state": ["The learned potential PET-MAD, first guess at the structure, which DFT may not use (11 atoms): 17 s on 4 vCPUs (AMD EPYC).", "r²SCAN single point, 2 runs (11 atoms): 18 s (36 k-points, spin-polarised) and 27 s (180 k-points) on 4 vCPUs (Intel Xeon).", "r²SCAN relaxation (11 atoms, 36 k-points, 6 steps): 20 s on 4 vCPUs (Intel Xeon).", "r²SCAN single point with band energies (11 atoms, 36 k-points, bands at 110 k-points): 6 s on 16 vCPUs (AMD EPYC).", "r²SCAN single point with band energies, 2 runs (11 atoms, 36 k-points): 23 s (bands at 44 k-points) and 31 s (bands at 51 k-points) on 4 vCPUs (Intel Xeon).", "Together these used 11 vCPU-minutes."]}}